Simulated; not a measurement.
{"formula": "Y3ONS2", "space_group": "C2/m", "property": "point defect", "of": {"defect": "F on S's site", "site": ["S", "4i", 0.2152, 0, 0.1519]}, "method": {"name": "r²SCAN supercell at one k-point, searched from several starting structures in PBEsol, relaxed in VASP, given its energies by single points in our DFT code, corrected for its size, and set against HSE06's band edges", "program": "VASP 6.6.1 for the supercells' structures, with our DFT code for their energies, our DFT code for the band edges and the permittivity, and pydefect 0.10.1 for the correction", "known_error": "Twenty donors' levels were 0.15 eV from measured ones on average, but the seven deeper than 0.1 eV were 0.4 off and the worst 1.4; formation energies were 0.5 eV off for Schottky and Frenkel pairs, nearly all in halides, and a like calculation of neutral oxygen vacancies was 0.8 eV off. All those tests but the oxygen vacancies' had VASP's energies for the supercells, and not our DFT code's. The cells weren't relaxed again in our DFT code, which would usually change the energies only slightly."}, "notes": ["Charges from +1 to −1 were calculated, in a supercell of 56 atoms whose images lie 9.5 Å apart. There, at one mean-value k-point, away from Γ, VASP relaxed eleven defect structures with PBEsol, and then, with r²SCAN, the best at each charge that the defect held. A relaxation stops, often at its first step in the second functional, once it is predicted to gain under 4 meV more in the first or 8 meV in the second, and that gain is counted. One that runs out of steps may have up to 50 meV left. The size correction (after Kumagai and Oba) uses a static permittivity of 12.4 to 14.9 by axis. Of two sites it is on the one that is lowest at a charge of +1, by 0.26 eV in PBEsol. Its other charges were started only there, and on another site its levels may differ.", "The remaining notes are on the crystal's structure and ground state.", "The gap in r²SCAN is typically 20 to 30% too narrow, by our tests."], "caution": "Some of these results are doubtful; see the notes after them.", "structure": {"cell": {"a": 15.134, "b": 3.825, "c": 9.522, "beta": 99.54}, "sites": [["Y", "4i", 0.0524, 0, 0.2625], ["Y", "4i", 0.1967, 0, 0.672], ["Y", "4i", 0.3895, 0, 0.0555], ["O", "4i", 0.4599, 0, 0.8613], ["N", "4i", 0.0951, 0, 0.8055], ["S", "4i", 0.2152, 0, 0.1519], ["S", "4i", 0.3648, 0, 0.5302]], "relaxed_in": "r²SCAN", "starting_structure": "a calculated one, made by putting other elements into a structure from the Materials Project or the Crystallography Open Database and relaxing it with the learned potential PET-OMat"}, "values": {"host_band_gap_eV": 3.24, "stable_charges": [1, 0], "further_charges_may_be_stable": true, "transition_levels": [{"charges": "+1/0", "above_valence_band_eV": 3.16, "below_conduction_band_eV": 0.07, "kind": "shallow donor"}], "formation_energy_with_fermi_level_at_valence_band_top_eV": {"+1": -1.53, "0": 1.63}, "formation_energy_with_fermi_level_in_mid_gap_eV": 0.09, "growth_for_these_energies": {"favours_the_defect": "most", "chemical_potentials_from_elements_at_0_K_eV": {"F": -5.51, "S": -3.16}, "in_equilibrium_with": ["the phases into which the crystal would decompose, in its place", "solid Y₄N₂S₃ from the Materials Project", "solid YF₃ from the Materials Project", "solid YN from the Materials Project", "solid Y₅S₆ from Alexandria"]}}, "ground_state": {"method": "r²SCAN", "program": "our DFT code", "energy_above_hull_meV_per_atom": 7, "magnetic_order": "none"}, "notes_on_the_results": {"notes": ["Aligned by the mean electrostatic potential, HSE06's valence-band top lies 0.49 eV below r²SCAN's, and its conduction-band bottom 0.16 eV above r²SCAN's, whose gap is 2.59 eV with the supercell's settings. Unless it is said below, a deep level stays put while those edges move, so its depth changes by that edge's shift.", "The formation energies and levels are from single points in our DFT code with r²SCAN, at the same k-point, on the structures that VASP relaxed: the perfect cell's and the defect's at a charge of +1. The elements' energies are our DFT code's too, as the chemical potentials are. The structures, the spins, the orbitals that decide which states count and the band masses are VASP's. So are r²SCAN's own gap and band edges above.", "The level (+1/0) is shallow: no deeper state of its electron was found by a search that began in PBEsol, and a hydrogen-like model with a calculated band mass of 1.1 free-electron masses binds it by roughly 0.073 eV.", "At a charge of +1, it has 3 Y at 2.32 to 2.86 Å and 2 O at 3.37 Å, where S had 6 Y at 2.74 to 3.01 Å and 2 O at 3.25 Å (of which 3 Y are now 3.14 to 3.62 Å away), and lies 0.7 Å off the site.", "These energies put the crystal 7 meV per atom above its competing phases of other formulas, which is within the functional's error, so it is taken as level with them, which narrows the chemical potentials' range or fixes them.", "At a charge of −1 the extra electrons spread widely from each of the search's usual starting structures that settled in PBEsol, whose conduction band lies too low. So four distorted starting structures were relaxed again at a k-point where that band lies 0.36 eV higher. None gave a settled structure with those electrons localised in the gap. A DX centre isn't ruled out.", "F₂, N₂ and O₂ are taken as no richer than at 1000 K and 1 bar, and all else is at 0 K. With the Fermi level less than 1.53 eV above the valence-band top its energy is below zero, so it would form until it had pushed the Fermi level back.", "Only the nearest neighbours are listed, so longer bonds may be left out. HSE06 often makes so wide a gap too narrow, by a few tenths of an eV or, in the widest, by over 2 eV, so levels may lie further from one edge or both than is given, and one just inside the true gap may be missed. The edges' error also passes into the formation energies of charged states, and of those with a shallow or localised carrier."]}, "run_times": {"this_property": ["Our DFT code, r²SCAN single point (14 atoms, 36 k-points): 8 s on 4 vCPUs (AMD EPYC).", "Our DFT code, HSE06 single point with band energies (14 atoms, 36 k-points, bands at 3 k-points): 80 s on 16 vCPUs (AMD EPYC).", "Our DFT code, r²SCAN single point with band energies (14 atoms, 81 k-points, bands at 4 k-points): 13 s on 4 vCPUs (AMD EPYC).", "Our DFT code, r²SCAN DFPT Γ-point phonons, permittivity and Born charges with their ground state (14 atoms, 60 k-points, further k-points of its own for the field's response): 60 s on 16 vCPUs (AMD EPYC).", "pydefect, finite-size charge corrections, 10 runs: 2 to 3 s each on 4 vCPUs (AMD EPYC), summing to 26 s.", "Our DFT code, r²SCAN single point, 2 runs (56 atoms, 1 k-point): 22 s (charged cell) and 45 s on 4 vCPUs (Intel Xeon).", "Its runs, timed or not, include those on the perfect crystal, and any on an element, but not those behind its hull of competing phases."]}}